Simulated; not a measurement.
{"formula": "Sn0.619Nb0.381Se2", "space_group": "P-3m1", "property": "random alloy", "of": {"alloy": "Sn1-xNbxSe2", "x": 0.381}, "method": {"name": "r²SCAN+rVV10 on a special quasirandom cell of 63 atoms, at 0 K and without the entropy of mixing", "program": "The DFT code, and icet 4.0 for the arrangement", "known_error": "We have no test on such alloys, and in our tests on eight alloys of two metals, the mixing energy missed the measured or fitted one by 17 meV per atom on average, and by 48 in Cu–Au."}, "notes": ["In our tests on metals, r²SCAN made strong magnets' moments 14% too large on average, and gave moments to many that have no magnetic order, which can also shift a mixing energy.", "Without a U, r²SCAN's gap in a compound with moments on an open d shell can be several times too narrow, or missing.", "The distances are means over each shared site's 6 nearest atoms.", "The formation energy is relative to bcc Nb, grey Sn and trigonal Se."], "caution": "Some of these results are doubtful; see the notes after them.", "values": {"mixing_energy_meV_per_atom": 39.7, "interaction_parameter_eV_per_shared_site": 0.505, "formation_energy_eV_per_atom": -0.601, "net_spin_moment_μB_per_atom": 0.03, "mean_sizes_of_spin_moments_in_atomic_spheres_μB": {"Nb": 0.19}, "density_g_per_cm3": 5.8, "volume_Å3_per_atom": 25.47, "volume_above_vegards_law_percent": 3.3, "mean_nearest_neighbour_distances_Å": {"Sn–Se": 2.72, "Nb–Se": 2.63}}, "structure": {"cell": {"a": 3.775, "c": 6.19}, "sites": [[{"Sn": 0.619, "Nb": 0.381}, "1a", 0, 0, 0], ["Se", "2d", "1/3", "2/3", 0.2513]], "relaxed_in": "r²SCAN+rVV10", "starting_structure": "one between the relaxed SnSe2 and NbSe2, both begun in the structure of SnSe2, which is a measured one from the Crystallography Open Database"}, "ground_state": {"method": "r²SCAN+rVV10", "program": "dft", "energy_above_hull_meV_per_atom": 57}, "notes_on_the_results": {"notes": ["The cell has no gap in r²SCAN+rVV10, so HSE06 wasn't run.", "Among measured and predicted phases the hull is of SnSe2 (P-3m1) and NbSe2 (P6_3/mmc), and lies 17 meV per atom below the end members in this structure, from which the mixing energy is taken.", "The mixing energy takes the end members on the cell's own k-points, and would be 40.0 meV per atom with them on their usual meshes. In our tests on small cells of metals, the k-points left errors of up to 4 meV per atom in the mixing energy.", "Neither end member was found to have moments, and the cell was started with parallel spins on Nb. Another cell, which was started without spin, gave a mixing energy of 40.7 meV per atom, at x = 0.381. No other start was tried, so a lower state may exist.", "The structure is the supercell's average, in SnSe2's symmetry, and the atoms lie up to 0.46 Å from its sites. A learned potential took the relaxation's first steps, and DFT finished it."]}, "run_times": {"this_property": ["r²SCAN+rVV10 single point, 2 runs (3 atoms): 3 s (196 k-points) and 4 s (144 k-points, spin-polarised) on 4 vCPUs.", "r²SCAN+rVV10 relaxation, 2 runs (3 atoms): 6 s (144 k-points, 6 steps) and 9 s (576 k-points, 4 steps) on 4 vCPUs.", "r²SCAN+rVV10 single point with band energies, 3 runs (3 atoms, 320 k-points): from 4 s (bands at 36 k-points) to 5 s (bands at 62 k-points) on 4 vCPUs, summing to 14 s.", "r²SCAN+rVV10+SOC single point with band energies (3 atoms, 196 k-points, bands at 13 k-points): 6 s on 4 vCPUs (Intel Xeon 6975P-C).", "The learned potential PET-MAD, first guess at the structure, which DFT may not use (3 atoms): 12 s on 4 vCPUs (AMD EPYC).", "r²SCAN+rVV10 single point, 9 runs: from 5 s (3 atoms, 196 k-points, spin-polarised) to 31 s (3 atoms, 1,680 k-points) on 4 vCPUs (Intel Xeon), summing to 1.8 min.", "r²SCAN+rVV10 single point, 4 runs: from 8 s (6 atoms, 288 k-points, spin-polarised, light settings) to 13 min (63 atoms, 80 k-points, spin-polarised) on 16 vCPUs (Intel Xeon), summing to 19 min.", "r²SCAN+rVV10 relaxation, 7 runs: from 12 s (3 atoms, 648 k-points, spin-polarised, 7 steps) to 15 min (63 atoms, 36 k-points, spin-polarised, 7 steps) on 16 vCPUs (Intel Xeon), summing to 21 min.", "r²SCAN+rVV10 relaxation, 4 runs (3 atoms, spin-polarised): from 12 s (243 k-points, 4 steps) to 18 s (196 k-points, 8 steps) on 4 vCPUs (Intel Xeon), summing to 58 s.", "r²SCAN+rVV10 single point with band energies (3 atoms, 847 k-points, bands at 348 k-points): 12 s on 4 vCPUs (Intel Xeon).", "The learned potential PET-OMat, relaxations of the shaken end members, with the choice of their supercell (63 atoms): 43 s on 4 vCPUs (AMD EPYC).", "icet and the learned potential PET-OMat, search for a special quasirandom structure, and its relaxation to start DFT from (63 atoms): 45 s on 4 vCPUs (AMD EPYC).", "r²SCAN+rVV10 relaxation, unconverged, 3 runs (63 atoms, 36 k-points, 6 steps): from 5.8 min to 20 min (spin-polarised) on 16 vCPUs (Intel Xeon), summing to 43 min.", "Together these used 22 vCPU-hours.", "Of these, the runs added for a random alloy's supercell (methods run: r²SCAN+rVV10, a learned potential) used 22 vCPU-hours.", "A calculation may also rest on runs that weren't added for it.", "Its runs, timed or not, include those on its pure end members."]}}